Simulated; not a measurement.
{"formula": "HfMo2O8", "space_group": "P-31c", "property": "large polarons", "method": {"name": "r²SCAN+rVV10, by Fröhlich's model and Feynman's solution of it, from the band masses, the Born charges and the vibrations at Γ, with the response to a field in r²SCAN", "program": "dft", "known_error": "In our tests on six simple semiconductors and halides, the electrons' coupling lay within 20% of the value that follows from measurements in five (listed by Devreese, arXiv:cond-mat/0004497) and was half of it in CuCl (whose measured phonon we took from memory), and holes, edges of d or f bands and compounds of Pb, Bi or Po weren't tested."}, "notes": ["Spin–orbit coupling is left out. Where an edge is made of the levels of Hf, other than s levels, it can change that carrier's mass severalfold, and the other values change with the mass.", "Masses are in electron masses, at the polar phonons' energy from each band edge, and α is the Fröhlich coupling. The model leaves out short-range forces, which can trap a carrier whatever its α.", "Here k is in the reciprocal vectors of the cell that is given.", "The remaining notes are on the crystal's structure and ground state.", "A real form can lie above another if it is made at high pressure or temperature. DFT can also misrank two forms, as r²SCAN puts rutile above anatase, and hcp Co above bcc.", "In a wide-gap oxide of Ti, V, Nb, Ta, Mo or W, the gap in r²SCAN+rVV10 is typically 0 to 15% below the measured edge of absorption, by our tests."], "caution": "Some of these results are doubtful; see the notes after them.", "values": {"electron_frohlich_coupling": null, "electron_polaron_binding_meV": null, "electron_polaron_mass_m_e": null, "hole_frohlich_coupling": null, "hole_polaron_binding_meV": null, "hole_polaron_mass_m_e": null, "mean_longitudinal_polar_phonon_meV": null}, "structure": {"cell": {"a": 10.069, "c": 11.401}, "sites": [["Hf", "2b", 0, 0, 0], ["Hf", "4f", "1/3", "2/3", 0.0296], ["Mo", "12i", 0.0166, 0.3429, 0.6529], ["O", "12i", 0.0052, 0.1693, 0.1047], ["O", "12i", 0.0514, 0.3643, 0.8001], ["O", "12i", 0.1634, 0.4966, 0.1307], ["O", "12i", 0.1618, 0.5008, 0.5721]], "relaxed_in": "r²SCAN+rVV10", "starting_structure": "a calculated one from the Materials Project"}, "ground_state": {"method": "r²SCAN+rVV10", "program": "dft", "energy_above_hull_meV_per_atom": 22, "magnetic_order": "none"}, "notes_on_the_results": {"notes": ["A vibration at Γ is too near zero to tell whether the crystal would distort. It lies at 18i cm⁻¹, and its kinetic energy is 45% O, 41% Hf and 14% Mo.", "ε∞ is 3.81. What follows is for the undistorted crystal, and leaves out any vibration that stays imaginary with the long wave's own field. By the others, 1/ε∞ − 1/ε₀, as a mean over directions, is 0.171. The longitudinal polar modes that screen most lie between 29 and 124 meV. One mean stands for them only roughly. Of all this, only ε∞ counts as a value.", "Electrons, at Γ: the conductivity mass is 0.96, and α uses ⟨√m⟩² = 1.2, over 2 bands. Summed over the polar modes, α is 2.79, and with a mean phonon of 65 meV the length √(ħ/2mω) is 7.1 Å. The polaron is bound by 189 meV, and its mass is 1.9. With the band's anisotropy, the coupling is taken to add to the polaron's mass as α = 3.25 would in a round band. The bands' mixing, which is left out, would make the polaron heavier. By direction and band, the masses run from about 0.57 to 6.2 or more, so one mass stands for them only roughly. None of these numbers for the electrons counts as a value, since the crystal may distort.", "Holes, at a point near k = (0.66, −0.33, 0.14): the conductivity mass is 7.5, and α uses ⟨√m⟩² = 7.8, over 3 bands. Summed over the polar modes, α is 7.28, and with a mean phonon of 66 meV the length √(ħ/2mω) is 2.7 Å. The polaron is bound by 561 meV, and its mass is 200. The bands' mixing, which is left out, would make the polaron heavier. By direction and band, the masses run from about 2.1 to 27 or more, so one mass stands for them only roughly. The polaron's binding and mass are unsure, since so strongly coupled a carrier may well trap itself and hop, which a large polaron's model doesn't describe. None of these numbers for the holes counts as a value, since the crystal may distort.", "The remaining notes are on the crystal's structure and ground state.", "The crystal lies 22 meV per atom above another structure of this formula, one from the Materials Project in space group C2/c."]}, "run_times": {"this_property": ["r²SCAN+rVV10 finite-difference Γ-point phonons with their ground state (66 atoms, 12 k-points): 12 min on 16 vCPUs (AMD EPYC).", "r²SCAN DFPT permittivity and Born charges with their ground state (66 atoms, 12 k-points, further k-points of its own for the field's response): 2.4 min on 16 vCPUs (AMD EPYC).", "r²SCAN+rVV10 single point with band energies, 3 runs (66 atoms, 12 k-points): from 16 s (bands at 1 k-point) to 3.1 min (bands at 196 k-points) on 16 vCPUs (AMD EPYC), summing to 4.5 min.", "Together these used 4.9 vCPU-hours."]}}